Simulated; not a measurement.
{"formula": "Li5Pt2Si", "space_group": "P-4m2", "property": "electric field gradients and quadrupole couplings", "method": {"name": "r²SCAN", "program": "dft", "known_error": "These runs use's own PAW data, which differ from the ground state's."}, "notes": ["The gradients are for atoms at rest. Vzz is the tensor's principal value of largest size. A coupling is the size of eQVzz/h, for the isotope's tabulated quadrupole moment Q (Stone, IAEA, INDC(NDS)-0833, 2021). A site's number counts its element's sites in the structure's order.", "Spin–orbit coupling is left out, which can move the gradients at and beside Pt. In our tests it moved some heavy elements' by next to nothing, and Bi's in Bi₂Se₃ by over half.", "We haven't compared a gradient at Pt with measurement, so the known error doesn't cover it."], "caution": "Some of these results are doubtful; see the notes after them.", "structure": {"cell": {"a": 4.305, "c": 5.746}, "sites": [["Li", "1a", 0, 0, 0], ["Li", "1b", 0.5, 0.5, 0], ["Li", "1c", 0.5, 0.5, 0.5], ["Li", "2g", 0, 0.5, 0.2331], ["Pt", "2g", 0, 0.5, 0.71], ["Si", "1d", 0, 0, 0.5]], "relaxed_in": "r²SCAN", "starting_structure": "a guess, made by putting other elements into another crystal's structure, and relaxing or resizing it with learned potentials"}, "values": {"sites": {"Li1": {"Vzz_1e21_V_per_m2": -0.02}, "Li2": {"Vzz_1e21_V_per_m2": 0.03}, "Li3": {"Vzz_1e21_V_per_m2": 0.04, "asymmetry": 0.0, "isotope": "7Li", "quadrupole_coupling_size_MHz": 0.043, "highest_NQR_line_MHz": 0.022}, "Li4": {"Vzz_1e21_V_per_m2": -0.06, "asymmetry": 0.95, "isotope": "7Li", "quadrupole_coupling_size_MHz": 0.061, "highest_NQR_line_MHz": 0.035}, "Pt": {"Vzz_1e21_V_per_m2": 17.1, "asymmetry": 0.93, "Vzz_axis": "at right angles to c"}, "Si": {"Vzz_1e21_V_per_m2": 0.6, "asymmetry": 0.0}}}, "ground_state": {"method": "r²SCAN", "program": "dft", "energy_above_hull_meV_per_atom": 5, "magnetic_order": "none"}, "notes_on_the_results": {"notes": ["By Löwdin's projections in the DFT code, Pt's d orbitals hold 9.31 electrons, and dxy + dx²−y² − (dxz + dyz)/2 − dz² is −0.13, with z along the axis of Vzz. These counts move charge from anions to cations, so they compare only between sites with like neighbours, and to about 0.03 electron. A positive imbalance makes Vzz more positive, but uneven p orbitals, which aren't counted, often outweigh it.", "The gradient at Pt is what is left of large parts that cancel.", "At Li1, Li2, Li3, Li4 and Si, a coarser mesh of k-points may change the gradient by up to a quarter, or by 0.04 × 10²¹ V/m² where it is small.", "At Li1 the asymmetry comes out as 0.00, and 7Li's coupling and highest NQR line as 0.015 and 0.008 MHz. Only Vzz is given as a value, and it shows only that the gradient is near zero, since in a metal so small a one may be mostly the k-mesh's noise.", "At Li2 the asymmetry comes out as 0.00, and 7Li's coupling and highest NQR line as 0.027 and 0.013 MHz. Only Vzz is given as a value, and it shows only that the gradient is near zero, since in a metal so small a one may be mostly the k-mesh's noise.", "Where the asymmetry is near 1, Vzz's sign and axis say little."]}, "run_times": {"this_property": ["r²SCAN single point with electric field gradients (8 atoms, 3,872 k-points): 1.8 min on 4 vCPUs (Intel Xeon).", "r²SCAN single point with electric field gradients on a coarser k-mesh as a check (8 atoms, 1,694 k-points): 40 s on 4 vCPUs (Intel Xeon).", "r²SCAN single point (8 atoms, 768 k-points): 7 s on 4 vCPUs (AMD EPYC).", "Together these used 10 vCPU-minutes."]}}